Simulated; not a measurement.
{"formula": "FrGdZnS3", "space_group": "Cmcm", "property": "relaxed structure and formation energy", "method": {"name": "r²SCAN+rVV10", "program": "dft", "known_error": "On compounds with a large volume per atom in our tests, it missed measured formation enthalpies by 0.06 eV per atom and volumes by 1.7% on average."}, "notes": ["DFT took every step of the relaxation. No distortion of lower symmetry was looked for, except any that an order of spins or orbitals brings, so the crystal may be unstable against one.", "The values with spin–orbit coupling rest on a further run, with no atom moved and the spins started along c. All the others leave it out.", "The hull is built from a list of measured and predicted phases of these elements, in the same method. Most of those were relaxed by a learned potential and then loosely by DFT, which in a few left the potential's cell as it was.", "A label such as S1 counts that element's sites, in the structure's order.", "Our list of phases has no other structure of this formula, so none was compared.", "Nearly all the compounds of Fr from which the hull is built are copies of like elements' compounds, so a missing competing phase is likelier than usual.", "Francium has no stable isotope, so this crystal is radioactive.", "Its gap is called direct or indirect in the zone of the magnetic cell, which is twice as large as the crystal's primitive cell and folds its bands.", "The gap in r²SCAN+rVV10 is typically 20 to 30% too narrow, by our tests.", "r²SCAN+rVV10 can choose the wrong magnetic order, or give one to a crystal that really has none."], "values": {"formation_energy_eV_per_atom": -1.739, "energy_above_hull_meV_per_atom": 0, "band_gap_eV": 3.04, "gap_is_direct": false, "least_direct_gap_eV": 3.08, "density_g_per_cm3": 5.39, "volume_Å3_per_atom": 27.83, "magnetic_order": "antiferromagnetic", "kind_of_order_is_decided_in_this_method": true, "net_moment_μB_per_formula_unit": 0.0, "formation_energy_with_spin_orbit_eV_per_atom": -1.74, "band_gap_with_spin_orbit_eV": 3.0, "dimensions_of_bonding": 3, "is_polar": false, "nearest_neighbours_Å": {"Zn–S": 2.3, "Gd–S": 2.76, "Fr–S": 3.58}, "neighbours": {"Fr": "8 S (2 at 3.58, 4 at 3.65 and 2 at 3.84 Å)", "Gd": "6 S (2 at 2.76 and 4 at 2.77 Å) [GdS₆ octahedron, angles 87 to 93°]", "Zn": "4 S (2 at 2.30 and 2 at 2.45 Å) [ZnS₄ tetrahedron, angles 106 to 121°]", "S1": "2 Zn at 2.45 Å (111° apart), 2 Gd at 2.76 Å and 2 Fr at 3.58 Å", "S2": "1 Zn at 2.30 Å, 2 Gd at 2.77 Å and 3 Fr (2 at 3.65 and 1 at 3.84 Å)"}, "shortest_distances_of_other_pairs_Å": {"Gd–Zn": 3.4, "Fr–Zn": 3.99}, "lowest_mixture_of_other_formulas": [{"formula": "FrGdS2", "space_group": "P6_3/mmc", "share_of_atoms": 0.667, "formation_energy_eV_per_atom": -2.09, "structure_is_by_analogy": true}, {"formula": "ZnS", "space_group": "F-43m", "share_of_atoms": 0.333, "formation_energy_eV_per_atom": -0.973, "structure_is_from": "the Materials Project"}], "energy_above_that_mixture_meV_per_atom": -22}, "structure": {"cell": {"a": 4.033, "b": 15.574, "c": 10.632}, "sites": [["Fr", "4c", 0, 0.2618, 0.25], ["Gd", "4a", 0, 0, 0], ["Zn", "4c", 0, 0.5411, 0.25], ["S", "4c", 0, 0.9519, 0.25], ["S", "8f", 0, 0.3857, 0.562]], "relaxed_in": "r²SCAN+rVV10", "before_relaxation": {"source": "a guess, made by putting other elements into another crystal's structure, with its cell estimated from like compounds, by learned potentials and a fit to DFT's volumes", "space_group": "Cmcm", "cell": {"a": 4.073, "b": 15.689, "c": 10.74}, "sites": [["Fr", "4c", 0, 0.261, 0.25], ["Gd", "4a", 0, 0, 0], ["Zn", "4c", 0, 0.5392, 0.25], ["S", "4c", 0, 0.9493, 0.25], ["S", "8f", 0, 0.386, 0.5635]]}}, "notes_on_the_results": {"notes": ["Through its 6 S, Gd shares edges with 2 Gd and 4 Zn, and corners with 2 Gd (Gd–S–Gd 148°). Through its 4 S, Zn shares edges with 4 Gd, and corners with 2 Zn (Zn–S–Zn 111°). That count leaves out Fr.", "The formation energy is relative to bcc Fr (a calculated form, as the solid has never been made), ferromagnetic hcp Gd, hcp Zn and orthorhombic S₈.", "The relaxed crystal is itself among the listed phases, one built by analogy with a form of CsGdZnS₃."]}, "run_times": {"relaxation_and_ground_state": ["r²SCAN+rVV10 single point, 3 runs (12 atoms, 48 k-points, spin-polarised): from 67 s (light settings) to 2.0 min on 4 vCPUs (Intel Xeon), summing to 4.3 min.", "r²SCAN+rVV10 single point, 11 runs (spin-polarised): from 27 s (24 atoms, 24 k-points, light settings) to 3.1 min (24 atoms, 72 k-points) on 16 vCPUs (Intel Xeon), summing to 9.7 min.", "r²SCAN+rVV10 relaxation (12 atoms, 48 k-points, spin-polarised, 7 steps): 2.3 min on 16 vCPUs (Intel Xeon).", "r²SCAN+rVV10 single point with band energies, 3 runs (24 atoms, spin-polarised): from 2.0 min (72 k-points, bands at 21 k-points) to 3.8 min (72 k-points, bands at 68 k-points) on 16 vCPUs (Intel Xeon), summing to 8.6 min.", "r²SCAN+rVV10+SOC single point with band energies (24 atoms, 8 k-points, bands at 12 k-points): 8.7 min on 16 vCPUs (Intel Xeon).", "Together these used 8.1 vCPU-hours."]}}